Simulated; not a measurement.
{"formula": "TiTa2Nb2B6", "space_group": "Cmmm", "property": "orbital make-up of the electronic states", "method": {"name": "r²SCAN, with Löwdin's projections of the states", "program": "our DFT code", "known_error": "In our tests on 61 crystals, our DFT code and VASP agreed within 0.05 eV on a centre and 1 point on a share nine times in ten, but another choice of orbitals often changes a share by 10 to 60% of itself, and typically moves a centre by 0.1 eV, or by 0.3 for an early metal's d and 0.7 for a metal's p."}, "notes": ["Our DFT code projects the states on free atoms' orbitals, made orthogonal by Löwdin's method, and our own script averages over energy, so counts and shares are approximate.", "A shell's centre is the mean energy of the middle 80% of its filled states, over all its element's atoms, and its marks are the means around their 10% and 90% points. Its count includes its share of the bonds, so a formally empty shell has one too.", "Energies are from the Fermi level, and states are counted down to −17 eV. A shell may have gaps between its marks, so its centre is a mean and needn't be a level. Weight in a distant band can pull a mark far out, and the centre too.", "Densities of states are of both spins, and are converged to about 5%, except beside narrow peaks and in dips. Those at the Fermi level are averaged over about 0.1 eV, so beside a steep edge they take in its tail.", "The rest of the states lies in shells that aren't named, such as most elements' outer s, or in no orbital, as between the atoms. Most metals' empty p shells aren't projected on, so their neighbours' counts and shares take in part of that weight.", "These states are calculated without spin–orbit coupling, which would split Ta 5d."], "values": {"filled_shells": {"Ti 3d": {"electrons_per_atom": 2.8, "centre_eV": -3.18, "lower_mark_eV": -8.0, "upper_mark_eV": -1.0}, "Ta 5d": {"electrons_per_atom": 3.9, "centre_eV": -3.4, "lower_mark_eV": -7.6, "upper_mark_eV": -1.2}, "Nb 4d": {"electrons_per_atom": 4.1, "centre_eV": -3.23, "lower_mark_eV": -7.3, "upper_mark_eV": -1.0}, "B 2p": {"electrons_per_atom": 2.5, "centre_eV": -4.88, "lower_mark_eV": -9.3, "upper_mark_eV": -2.4}}, "states_at_the_fermi_level_per_eV_per_atom": 0.2, "mean_states_per_eV_per_atom_in_ranges_from_the_fermi_level": {"−1.5 to 0 eV": 0.21, "−0.3 to 0 eV": 0.15, "0 to 0.3 eV": 0.24, "0 to 1.5 eV": 0.32}, "shares_at_the_fermi_level_percent": {"Nb 4d": 35, "Ta 5d": 30, "Ti 3d": 19, "B 2p": 13, "the rest": 3}, "states_at_the_fermi_level_per_eV_per_atom_of_its_element": {"Ti 3d": 0.42, "Ta 5d": 0.33, "Nb 4d": 0.39, "B 2p": 0.047}}, "structure": {"cell": {"a": 3.125, "b": 22.668, "c": 3.284}, "sites": [["Ti", "2a", 0, 0, 0], ["Ta", "4i", 0, 0.3868, 0], ["Nb", "4j", 0, 0.1938, 0.5], ["B", "4i", 0, 0.2724, 0], ["B", "4j", 0, 0.0802, 0.5], ["B", "4j", 0, 0.4616, 0.5]], "relaxed_in": "r²SCAN", "starting_structure": "a calculated one from the Open Quantum Materials Database"}, "ground_state": {"method": "r²SCAN", "program": "our DFT code", "energy_above_hull_meV_per_atom": 13, "magnetic_order": "none"}, "notes_on_the_results": {"notes": ["Within 1.5 eV of the Fermi level the density of states, per eV and atom and averaged over about 0.1 eV, is highest (0.45) at the upper end of that range. Within 1.5 eV of the Fermi level it is lowest (0.13) at −0.25 eV."]}, "run_times": {"this_property": ["Our DFT code, r²SCAN single point with density of states (11 atoms, 11×11×11 k-mesh, 8,820-point k-mesh for the density of states): 47 s on 16 vCPUs (AMD EPYC)."]}}